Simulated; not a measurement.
{"material": "amorphous Si₆₃Mg₃₇ oxynitride with 30% N", "nominal_atomic_percent": {"Mg": 15.31, "N": 17.59, "O": 41.04, "Si": 26.06}, "how_its_cells_were_made": "The learned potential PET-MAD-S 1.6 cooled 6 melts of about 102 atoms (starting temperature 3400 to 4000 K) at 75 to 88 K/ps, with its pressure corrected to DFT's, to 45% of their starting temperature, and then to 300 K in a few ps. VASP, in r²SCAN+rVV10 without spin, then relaxed each glass's atoms and volume at 0 K. Springs kept the hot anions from pairing. So fast a quench leaves more disorder than a real glass has, and the composition may really crystallise or unmix.", "cell": "Number 4 of 6. One cell's values scatter about the glass's.", "atoms_in_the_cell": {"Mg": 15, "N": 18, "O": 42, "Si": 27}, "structure": {"method": "A learned potential's quench, last relaxed in r²SCAN+rVV10 by our DFT code.", "cubic_cell_side_angstrom": 10.577, "positions_angstrom": {"Mg": [[6.89, 3.83, 9.01], [5.43, 3.06, 5.77], [9.28, 2.08, 6.54], [9.78, 2.4, 9.62], [3.25, 10.19, 3.14], [9.47, 4.73, 7.41], [4.14, 3.16, 0.51], [0.1, 6.94, 6.17], [7.57, 0.74, 0.6], [0.87, 3.86, 5.14], [0.57, 10.26, 6.47], [2.57, 7.65, 8.56], [6.92, 8.14, 2.34], [7.49, 0.92, 4.0], [8.05, 6.26, 10.47]], "N": [[7.89, 3.83, 2.98], [6.09, 7.48, 0.26], [2.73, 0.3, 5.17], [6.77, 4.72, 0.42], [5.12, 9.52, 5.91], [9.3, 10.34, 1.4], [4.11, 6.41, 4.58], [0.84, 1.53, 8.55], [0.92, 10.5, 3.26], [1.99, 6.41, 10.14], [3.57, 4.03, 5.87], [3.33, 0.68, 9.47], [1.76, 2.7, 3.66], [4.82, 8.68, 3.12], [5.15, 1.36, 4.39], [3.94, 1.04, 1.7], [5.87, 5.77, 2.53], [3.11, 3.32, 8.56]], "O": [[0.58, 4.01, 9.54], [4.26, 5.26, 0.26], [10.44, 4.0, 2.21], [3.69, 9.08, 0.37], [0.2, 6.26, 8.16], [9.84, 8.19, 10.5], [8.82, 6.37, 6.27], [5.75, 10.21, 10.55], [6.46, 7.49, 7.17], [0.24, 7.84, 2.5], [6.57, 7.36, 4.57], [9.14, 0.11, 6.86], [5.25, 3.24, 2.24], [4.65, 8.57, 8.63], [8.61, 3.07, 8.19], [6.51, 4.74, 4.97], [1.7, 9.48, 7.99], [3.29, 6.05, 7.33], [4.62, 1.43, 7.06], [10.08, 5.88, 0.34], [2.34, 4.09, 1.27], [0.21, 8.65, 5.2], [1.48, 5.84, 5.25], [9.38, 4.04, 5.33], [5.37, 2.33, 9.65], [8.4, 7.07, 1.76], [7.19, 9.61, 3.9], [8.66, 2.54, 0.65], [6.76, 10.0, 8.0], [8.87, 10.5, 9.48], [3.05, 6.6, 2.09], [7.49, 2.41, 5.37], [0.93, 10.14, 10.36], [9.39, 1.72, 3.09], [2.36, 8.41, 3.76], [7.95, 5.81, 8.6], [5.5, 4.19, 7.67], [8.76, 8.33, 8.01], [6.67, 1.16, 2.22], [0.7, 3.77, 7.05], [0.73, 1.8, 1.31], [0.33, 1.45, 5.53]], "Si": [[9.11, 3.06, 2.12], [5.71, 8.91, 7.38], [5.87, 8.88, 4.47], [0.78, 8.82, 3.71], [3.92, 4.44, 7.48], [6.56, 4.25, 2.05], [10.4, 0.7, 2.22], [7.97, 6.98, 7.47], [3.62, 7.48, 3.34], [2.76, 5.68, 0.82], [1.4, 3.1, 8.33], [8.38, 9.9, 8.0], [4.19, 1.91, 8.61], [5.13, 8.68, 10.24], [4.12, 0.14, 0.31], [7.93, 3.84, 4.7], [9.9, 7.28, 1.29], [1.28, 3.14, 2.15], [1.71, 0.18, 9.05], [3.04, 5.59, 5.62], [5.74, 6.02, 4.23], [4.31, 0.53, 5.63], [5.2, 1.62, 2.71], [5.64, 5.97, 0.81], [9.95, 9.79, 10.57], [0.58, 5.7, 9.63], [1.51, 1.23, 4.45]]}}, "density": {"method": "The volume that VASP's r²SCAN+rVV10 gave after the learned potential's quench.", "known_error": "It was 4% from the measured density (root mean square) in 45 oxide glasses and dense films.", "g_per_cm3": 2.87}, "thermal_conductivity": {"method": "Calculated by the harmonic theory of Allen and Feldman, in r²SCAN+rVV10 without spin, by our plane-wave PAW DFT code. That relaxed the cell's atoms again at its volume, to 0.003 eV/Å, and found its force constants by perturbation theory, at 500 eV and Γ. They were interpolated to 4×4×4 wavevectors, with the long-ranged forces of the Born charges. A mode's diffusivity sums its couplings to the others by the heat flux, and we gave that sum's delta function a Gaussian's standard deviation of 1.5 meV, which is four spacings of the lower half of the modes. The modes have Bose–Einstein statistics, and the structure is frozen at every temperature. Anharmonicity, the long free paths of sound waves, any electrons' heat and a film's interfaces are left out.", "known_error": "It usually reads low, and it failed its check on films. For about 55 bulk oxide glasses at room temperature, it gave a median 0.8 of the measured value, and 0.65 to 1.1 for eight in ten. About a quarter of those were measured as diffusivities, which we multiplied by our own heat capacities. For 19 oxide and nitride films the median was 0.8 too, but that range was 0.5 to 1.6, and it predicted the changes between one laboratory's films no better than assuming none. In–Zn and In–Ga–Zn oxides read 0.45 to 0.75, and no oxide of Hf or Zr could be checked. Other temperatures are nearly unchecked, and the cold values can be much lower still, as Si₃N₄'s was at 100 K.", "cautions": ["Some of these results are doubtful; see the notes after them."], "at_300_k_w_per_m_k": 1.12, "along_x_y_and_z_at_300_k_w_per_m_k": [1.03, 1.19, 1.13], "by_temperature_w_per_m_k": {"100 K": 0.478, "150 K": 0.723, "200 K": 0.899, "250 K": 1.02, "300 K": 1.12, "400 K": 1.24, "500 K": 1.31, "600 K": 1.36}, "notes_on_the_results": {"cautions": ["In this cell, halving or doubling the Gaussian changes the value at 100 K by 10%."]}}, "dielectric_response": {"method": "Perturbation theory in r²SCAN+rVV10 by our DFT code, on a shifted 2×2×2 mesh, with the ions' part from the harmonic modes at Γ. One soft mode can dominate that part in a cell.", "known_error": "These weren't themselves checked against measurements. In 356 oxide cells both constants were a median 2% above those of a method in VASP, whose static constant erred by about 25% against measured oxides. That one was 1.6 to 1.8 times too high for five of nine films with much La or Zr, and only 0.4 to 0.6 of the four highest measured constants, those of Nb₂O₅, SrTa₂O₆, LaLuO₃ and a bismuth borate.", "electronic_dielectric_constant": 2.96, "static_dielectric_constant": 8.13, "mean_born_charges_e": {"Mg": 2.1, "N": -2.14, "O": -1.82, "Si": 3.09}}, "run_times": ["r²SCAN+rVV10 relaxation, perturbation theory with a field and Allen–Feldman sums in our DFT code (102 atoms): 296 s on 16 vCPUs (AMD EPYC)."]}